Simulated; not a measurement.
{"formula": "CsBi2Br7", "space_group": "P-1", "property": "Seebeck coefficient against doping and temperature", "of": {"carriers": "holes"}, "method": {"name": "Boltzmann equation at a constant relaxation time, on HSE06's bands with spin–orbit coupling, as our own script fitted them to its levels and r²SCAN's", "program": "The DFT code and BoltzTraP2 26.3.1", "known_error": "In our only tests with gaps over 1 eV in r²SCAN, on three oxides and TiCoSb, whose gaps reach 2.2 eV, it fell short of all 14 measured coefficients, typically by a third."}, "notes": ["BoltzTraP2 interpolated the bands from 187 k-points that symmetry leaves distinct, and misses further points near the edges by about 1 meV.", "Each mass is that of one parabolic band with as many holes and the same conductivity or Seebeck coefficient.", "The values without an axis are for grains of all orientations side by side. In so low a symmetry the axes are the conductivity's principal ones, which are found anew at each doping and temperature.", "While one sign of carrier conducts, the coefficient depends on how the relaxation time changes with energy, and not on its length. The second set of values has scattering in proportion to the density of states, which in doped crystals missed measurements by more, nearly always falling short, and sometimes had the wrong sign.", "The highest power factor is sought among the dopings of 10¹⁷ to 10²¹ per cm³ that give the coefficient the carriers' own sign, and leave the Fermi level within 0.5 eV of the gap.", "Doping only moves the Fermi level in the static crystal's bands, which is crude at 10²¹ per cm³. Phonon drag and polarons are left out, and whether the crystal can be so doped or so heated isn't calculated.", "The remaining notes are on the crystal's structure and ground state.", "Without spin–orbit coupling, the gap in r²SCAN+rVV10 of a compound of Pb, Bi or Po can be far wider than the real one, as it is in PbTe and Bi₂Te₃.", "With spin–orbit coupling a gap in r²SCAN+rVV10 is usually too narrow, so it needn't be nearer the real one than the gap without."], "caution": "Some of these results are doubtful; see the notes after them.", "values": {"net_doping_per_cm3": [1e+18, 1e+19, 1e+20, 1e+21], "seebeck_coefficient_microvolt_per_K": {"300 K": [707, 509, 312, 124], "600 K": [761, 562, 364, 164], "900 K": [784, 586, 387, 186]}, "seebeck_coefficient_with_scattering_by_density_of_states_microvolt_per_K": {"300 K": [642, 444, 252, 104], "600 K": [746, 548, 351, 164], "900 K": [784, 586, 388, 192]}, "seebeck_coefficient_by_axis_microvolt_per_K": {"best conducting": {"300 K": [692, 494, 298, 114], "600 K": [755, 556, 358, 161], "900 K": [780, 582, 383, 182]}, "second": {"300 K": [715, 517, 320, 132], "600 K": [766, 568, 369, 168], "900 K": [788, 590, 391, 189]}, "third": {"300 K": [733, 535, 337, 135], "600 K": [767, 568, 369, 166], "900 K": [787, 588, 390, 188]}}, "conductivity_over_relaxation_time_1e18_per_ohm_m_s": {"300 K": [0.0043, 0.043, 0.42, 3.3], "600 K": [0.0028, 0.028, 0.28, 2.4], "900 K": [0.0021, 0.021, 0.21, 1.9]}, "conductivity_over_relaxation_time_by_axis_1e18_per_ohm_m_s": {"best conducting": {"300 K": [0.0067, 0.067, 0.64, 4.7], "600 K": [0.004, 0.04, 0.39, 3.4], "900 K": [0.003, 0.03, 0.3, 2.7]}, "second": {"300 K": [0.0035, 0.035, 0.34, 2.8], "600 K": [0.0024, 0.024, 0.23, 2.1], "900 K": [0.0019, 0.018, 0.18, 1.7]}, "third": {"300 K": [0.0028, 0.028, 0.28, 2.5], "600 K": [0.002, 0.02, 0.2, 1.8], "900 K": [0.0016, 0.016, 0.16, 1.4]}}, "fermi_level_below_the_valence_band_top_eV": {"300 K": [-0.16, -0.1, -0.04, 0.04], "600 K": [-0.37, -0.25, -0.13, 0.0], "900 K": [-0.59, -0.41, -0.23, -0.04]}, "conductivity_mass_in_electron_masses": {"300 K": [6.5, 6.5, 6.7, 8.5], "600 K": [10, 10, 10, 12], "900 K": [13, 13, 13, 15]}, "seebeck_mass_in_electron_masses": {"300 K": [5.2, 5.2, 5.2, 4.7], "600 K": [4.0, 4.0, 3.9, 3.5], "900 K": [3.2, 3.2, 3.1, 2.8]}, "highest_power_factor_over_relaxation_time_1e10_W_per_m_K2_s": {"300 K": 6.0, "600 K": 6.7, "900 K": 6.6}, "doping_at_that_power_factor_per_cm3": {"300 K": 5e+20, "600 K": 7e+20, "900 K": 9e+20}, "seebeck_coefficient_at_that_power_factor_microvolt_per_K": {"300 K": 185, "600 K": 194, "900 K": 196}, "gap_of_these_bands_eV": 2.82}, "structure": {"cell": {"a": 7.518, "b": 9.559, "c": 10.575, "alpha": 76.04, "beta": 83.9, "gamma": 76.41}, "sites": [["Cs", "2i", 0.1105, 0.1377, 0.1863], ["Bi", "2i", 0.1928, 0.2946, 0.5593], ["Bi", "2i", 0.3723, 0.6404, 0.1254], ["Br", "2i", -0.0054, 0.7655, 0.1735], ["Br", "2i", 0.1309, 0.6245, 0.5717], ["Br", "2i", 0.2299, 0.0118, 0.5526], ["Br", "2i", 0.2514, 0.4861, 0.9504], ["Br", "2i", 0.3666, 0.8794, 0.9295], ["Br", "2i", 0.3981, 0.3423, 0.3247], ["Br", "2i", 0.461, 0.7919, 0.2992]], "relaxed_in": "r²SCAN+rVV10", "starting_structure": "a calculated one from the Materials Project"}, "ground_state": {"method": "r²SCAN+rVV10", "program": "dft", "energy_above_hull_meV_per_atom": 0, "magnetic_order": "none"}, "notes_on_the_results": {"notes": ["The holes are so heavy that they may hop rather than move in bands, which the calculation assumes.", "The bands are r²SCAN's, corrected by a fit to HSE06's own levels at 48 k-points. Near the edges the fit misses a point that is left out of it by about 9 meV, on average.", "The bands have a gap of 2.82 eV, against a gap of 2.40 eV in r²SCAN with spin–orbit coupling.", "Within 0.3 eV of their top, the valence bands have maxima at the zone-boundary point k = (0, 0.5, 0.5) (one valley), at the zone-boundary point k = (0, 0, 0.5) (one valley, 0.06 eV lower), at a point near k = (0.12, 0.46, −0.08) (2 valleys, 0.15 eV lower), at Γ (one valley, 0.17 eV lower) and further off at other points. Here k is in the reciprocal axes of the conventional cell. Near the valence band's top the fit misses one of HSE06's own levels by 41 meV, so a valley there may be only the fit's, and the holes' masses and coefficients may be well off. Valleys with a barrier of under 15 meV between them count as one."]}, "run_times": {"this_property": ["r²SCAN single point (20 atoms, 12 k-points): 11 s on 4 vCPUs (AMD EPYC).", "r²SCAN single point (20 atoms, 60 k-points): 16 s on 16 vCPUs (AMD EPYC).", "r²SCAN single point with band energies, 2 runs (20 atoms, 12 k-points): 14 s (bands at 36 k-points) and 19 s (bands at 65 k-points) on 16 vCPUs (AMD EPYC).", "r²SCAN+SOC single point with band energies, 6 runs (20 atoms, 12 k-points): from 28 s (bands at 6 k-points) to 3.1 min (bands at 57 k-points) on 16 vCPUs (Intel Xeon), summing to 9.8 min.", "Gaussian-process model of a hybrid's correction to the bands, 4 runs: 2 to 3 s each on 4 vCPUs (AMD EPYC), summing to 9 s.", "HSE06+SOC single point with band energies, 6 runs (20 atoms, 8 k-points, light settings): from 2.3 min (bands at 6 k-points) to 4.3 min (bands at 9 k-points) on 32 vCPUs (Intel Xeon), summing to 20 min.", "BoltzTraP2, band interpolation and Boltzmann transport (20 atoms, 20 bands, 187 irreducible k-points): 5 s on 4 vCPUs (AMD EPYC).", "BoltzTraP2, band interpolation and search for valleys (20 atoms, 20 bands, 187 irreducible k-points): 2 s on 4 vCPUs (AMD EPYC).", "Together these used 14 vCPU-hours."]}}